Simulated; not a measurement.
{"formula": "VMn2Si6", "space_group": "C222", "property": "orbital make-up of the electronic states", "method": {"name": "r²SCAN, with Löwdin's projections of the states", "program": "our DFT code", "known_error": "In our tests on 61 crystals, our DFT code and VASP agreed within 0.05 eV on a centre and 1 point on a share nine times in ten, but another choice of orbitals often changes a share by 10 to 60% of itself, and typically moves a centre by 0.1 eV, or by 0.3 for an early metal's d and 0.7 for a metal's p."}, "notes": ["Our DFT code projects the states on free atoms' orbitals, made orthogonal by Löwdin's method, and our own script averages over energy, so counts and shares are approximate.", "A shell's centre is the mean energy of the middle 80% of its filled states, over all its element's atoms, and its marks are the means around their 10% and 90% points. Its count includes its share of the bonds, so a formally empty shell has one too.", "Energies are from the Fermi level, and states are counted down to −12 eV, or −17 for V 3d and Si 3p. A shell may have gaps between its marks, so its centre is a mean and needn't be a level. Weight in a distant band can pull a mark far out, and the centre too.", "Densities of states are of both spins, and are converged to about 5%, except beside narrow peaks and in dips. Those at the Fermi level are averaged over about 0.1 eV, so beside a steep edge they take in its tail.", "The rest of the states lies in shells that aren't named, such as most elements' outer s, or in no orbital, as between the atoms. Most metals' empty p shells aren't projected on, so their neighbours' counts and shares take in part of that weight.", "The remaining notes are on the crystal's structure and ground state.", "r²SCAN can give a metal moments that are too large, or that the real one lacks, and can choose the wrong order."], "values": {"filled_shells": {"V 3d": {"electrons_per_atom": 4.4, "centre_eV": -2.32, "lower_mark_eV": -6.3, "upper_mark_eV": -0.6}, "Mn 3d": {"electrons_per_atom": 6.2, "centre_eV": -2.38, "lower_mark_eV": -5.2, "upper_mark_eV": -0.6}, "Si 3p": {"electrons_per_atom": 2.8, "centre_eV": -5.58, "lower_mark_eV": -11.1, "upper_mark_eV": -2.1}}, "states_at_the_fermi_level_per_eV_per_atom": 0.098, "mean_states_per_eV_per_atom_in_ranges_from_the_fermi_level": {"−1.5 to 0 eV": 0.47, "−0.3 to 0 eV": 0.33, "0 to 0.3 eV": 0.17, "0 to 1.5 eV": 0.49}, "shares_at_the_fermi_level_percent": {"Mn 3d": 49, "V 3d": 24, "Si 3p": 18, "the rest": 9}, "states_at_the_fermi_level_per_eV_per_atom_of_its_element": {"V 3d": 0.21, "Mn 3d": 0.21, "Si 3p": 0.026}}, "structure": {"cell": {"a": 4.421, "b": 7.528, "c": 6.357}, "sites": [["V", "2a", 0, 0, 0], ["Mn", "4k", 0.25, 0.25, 0.667], ["Si", "4g", 0, 0.3328, 0], ["Si", "8l", 0.2491, 0.4158, 0.3346]], "relaxed_in": "r²SCAN", "starting_structure": "a calculated one from the Alexandria database"}, "ground_state": {"method": "r²SCAN", "program": "our DFT code", "energy_above_hull_meV_per_atom": 57, "magnetic_order": "antiferromagnetic"}, "notes_on_the_results": {"notes": ["Within 1.5 eV of the Fermi level the density of states, per eV and atom and averaged over about 0.1 eV, is highest (1.02) at +1.10 eV. Within 1.5 eV of the Fermi level it is lowest (0.038) at +0.60 eV."]}, "run_times": {"this_property": ["Our DFT code, r²SCAN single point with density of states (18 atoms, 9×9×9 k-mesh, 16×16×16 k-mesh for the density of states, spin-polarised): 2.5 min on 16 vCPUs (AMD EPYC)."]}}